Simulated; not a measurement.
{"film": "amorphous In–W oxide (In:W = 14:1)", "defect": "one H in an oxygen vacancy", "series": "Single H atoms in oxygen vacancies in amorphous In–W oxide (In:W = 14:1), from site to site", "method": "Plane-wave PAW DFT in our DFT code, at the one k-point (¼, ¼, ¼) and at the film's own fixed lattice. r²SCAN found the structures, with the middle of a smooth cutoff at 330 eV in the searches and then at 540 eV. HSE06, DD-PBE0 and HISS are single points at those structures, at 510 eV. DD-PBE0 has 1/ε∞ = 0.24 of exact exchange, by the film's calculated ε∞, and HISS is a double range-separated hybrid. An even number of electrons was relaxed without spin, and then tested for a lower magnetic state in r²SCAN, but in the hybrids' single points only at saddles with a narrow gap, and where W has about a fifth or more of r²SCAN's highest filled level. \"HSE06, relaxed\" is no single point, but has each structure converged again in HSE06. At each charge DFT relaxed starting structures about the site, and for a full shell that stayed there a learned potential proposed more. The lowest form at the site was taken, which needn't be the lowest in the cell. Where hops were searched, it then settled, step by step, into any lower minimum that it reaches with its electrons kept, either over less than 0.2 eV or, if that minimum is no hop away, by a way no higher than its lowest hop. Values are for the settled form unless they say otherwise. No search was made for single electrons on one or two W ions, which r²SCAN may not hold. Only forms with the H on metal were searched, and a hydroxyl beside trapped electrons may lie lower, as one did by 1.1 eV in r²SCAN in a cell of amorphous SnO₂. Further electrons count as the defect's if a metal within 4.2 Å of the H has a good share of them, so their trap may be a new bond beside it. Some starts at −1 moved metals, an O or the H by 1 to 3 Å to make room for one, and how fast such a form arises is unknown. The learned potential followed up only the first round of those starts, and only where that gave a new or lower form. A formation energy has the Fermi level at the conduction edge, counts O from ½O₂ and H from ½H₂ at rest, and has Kumagai and Oba's correction for a charge's images. A level (q/q′) is the Fermi level at which those charges tie. Levels are counted from the same method's conduction edge in the perfect cell, with its atoms at rest, so a negative one is in the gap and a positive one in the band. That edge is at Γ, from a 2×2×2 mesh. Electrons that spread over more than a quarter of the atoms are the band's, and give no value. Atoms' shares and charges, lengths and harmonic wavenumbers are r²SCAN's. A free energy adds the ideal gas and three modes for each atom that comes or goes, and no other change in the film's vibrations or edges. To see whether the glass itself had relaxed, each full shell's form was undone, with any missing O put back in the best of up to 25 holes. A form one hop away wasn't, and may include such a gain. It's the end of one of the lowest few hops, and others may end lower. A metal counts as bonded to O and to H within 2.65 and 2.45 Å for In and 2.55 and 2.25 Å for W. A bond to O is broken or made if it passes that by 0.15 Å on both sides. Coordinates are in Å from the O, the vacant site, the H or the middle of two H.", "film's_making": "The film is modelled by 6 cubic and periodic cells of 156 atoms, with no surface and no hydrogen of their own. They're fully oxidised (In at +3, W at +6), so no cation dopes them, and they have no carriers. A learned potential cooled each from a melt, at 30 K/ps from 1,900 to 700 K, at no pressure. Its cations began mixed at random, and cells so small can't show whether they would separate. 1 more of this film's cells was dropped for beginning to crystallise. r²SCAN relaxed the cells to zero pressure, though a cube keeps a shear stress, mostly of 1 to 2 GPa, and aged them: it put a vacancy (neutral, and +2) or a proton at each O, or a hydride beside each metal atom, relaxed, undid that and relaxed again, and kept forms that were over 0.04 eV lower with no O–O or metal–metal bond. A wider search can still find lower ones. A sputtered or ALD film isn't made so, and its structure may differ.", "known_errors": "A random sample of defects was repeated, across some tens of amorphous oxides of In or Sn with various other cations. At the same structures, 34 r²SCAN levels differed in VASP by 0.03 eV, and 70 formation energies by 0.05 (root mean squares; 2 and 4% of the gap). From each method's conduction edge, 136 levels lay on average 0.53 eV higher in r²SCAN than in the RPA with G₀W₀'s edge, and 0.38 higher in HSE06 (20 and 14% of G₀W₀'s gap). DD-PBE0's and HISS's differed from the RPA's by 2 and 4% of it (root mean squares), though their gaps are 19 and 23% wider. None of those was a one-electron level, or that of a hydroxyl's own search. The following tests are of the same methods in amorphous In–Ga–Zn oxides, and not in this film. At 34 sites r²SCAN's search was repeated with twice the effort and another seed. Of their 60 forms, 49 kept their energy within 0.05 eV. Seven came out lower, by up to 0.4 eV (about 30% of r²SCAN's gap), and four higher, by up to 0.75. Forms in five compositions were relaxed again in cells eight times as large, in r²SCAN at the lower cutoff and with no new search. Some bare vacancies then gave their electrons to the band, and fell by 0.4 to 1.5 eV (30% of r²SCAN's gap or more), so the small cell can hold forms that a film wouldn't. They were all three neutral ones whose filled level lay within 0.3 eV of the conduction edge, three of 13 from there to 0.7, and seven of nine at +1 within 0.6, but none of 13 deeper forms. With electrons kept at the defect, 39 levels moved by 0.05 eV (root mean square; 4% of that gap), and 81 formation energies by 0.06, but 20 others, in which more than five atoms move over 0.5 Å, by 0.18 (15%). Those tests were made before starts that rearrange the film were added at −1. With about twice the starts, that form's energy then stayed within 0.05 eV at 11 of 16 sites, fell at two, by up to 0.7 eV (about half of r²SCAN's gap), and rose at three, by up to 0.5. In cells eight times as large, 20 forms with two electrons trapped beside one H were relaxed again too. Five of the nine whose filled level lay over r²SCAN's conduction edge or within 0.3 eV of it gave them to the band, but none of 11 deeper ones. With their electrons kept, their levels moved by 0.05 eV (root mean square; 3% of r²SCAN's gap).", "lab_check": "Nothing that this method gives for defects in this film has been checked against measurements. Against six measured amorphous oxides with Sn or Mg, HSE06's gaps were on average 31% too narrow, and HISS's and DD-PBE0's 12 and 15% off (root mean squares). What follows is of the same method in oxides of In, Ga and Zn alone. We found no measured thermodynamic level or formation energy of this defect in an amorphous film, so those and their trends with composition are unchecked. In crystalline ZnO, r²SCAN makes H on an O site a shallow donor, as is observed. Five of hydrogen's harmonic wavenumbers in crystalline ZnO and In₂O₃ were 5.3% from measured ones in r²SCAN (root mean square, with the stretches' anharmonicity taken out), which just misses our bar of 5%. This defect's two were 8% low and 5% high. HSE06's gap of amorphous InGaZnO₄ is 21% under measured ones, and DD-PBE0's and HISS's are 8 to 9% over.", "cell": {"atoms": "In56 W4 O96", "side_Å": 12.72, "film's_density_g/cm³": 7.04}, "site": "cell 2, site 102 (In4), an O that was chosen at random, apart from its cell's others", "that_O_in_the_perfect_film": {"its_metals_(and_how_many_O_each_has)": "In at 2.12 Å (6 O), In at 2.12 Å (5 O), In at 2.15 Å (7 O), In at 2.34 Å (6 O)", "Bader_charge_e": -1.27, "electron's_potential_energy_over_the_mean_at_O_eV": 0.06, "atoms_within_3.5_Å_xyz": "O 0.00 0.00 0.00; In -0.87 1.69 -0.93; In -1.74 -1.08 0.56; In 1.35 -0.74 -1.50; In 1.72 0.69 1.42; O 1.22 2.35 0.23; O 0.76 1.41 -2.29; O -0.11 0.52 2.76; O 2.70 -0.91 0.25; O 0.12 -2.62 -1.15; O -0.54 -2.11 1.91; O -2.61 0.70 1.07; O -1.99 0.23 -2.17; In -1.29 -1.87 -2.64"}, "cell's_gap_eV": {"r²SCAN": 1.27, "HSE06": 2.22, "DD-PBE0": 2.82, "HISS": 3.14, "HSE06, relaxed": 2.28}, "calculated_static_permittivity_in_the_correction": 18.3, "charges": [{"charge": "+1", "starting_structures": "28", "hydrogen_is": "H on metal", "hydrogen": [{"nearest_O_Å": 2.54, "its_metals": "In at 1.98 Å (6 O), In at 2.08 Å (4 O), In at 2.15 Å (6 O)", "Bader_charge_e": -0.5}], "from_the_chosen_site_Å": 0.37, "film's_change": {"furthest_move": "O by 0.59 Å", "move_over_0.5_Å": "1 O", "bonds_broken": "1 In–O", "bonds_made": "1 In–O"}, "atoms_within_3.5_Å_xyz": "H 0.00 0.00 0.00; In 1.46 -0.53 -1.23; In -1.70 -0.86 0.85; In -0.84 1.89 -0.58; O -1.95 1.15 1.15; O 0.26 -2.40 -0.90; O 0.82 1.58 -1.94; O -1.88 0.47 -1.93; O -0.30 -1.80 2.08; O 1.26 2.40 0.55; O 2.71 -0.65 0.54; In 2.11 0.97 1.82; O 0.21 0.77 2.96; In -1.17 -1.63 -2.37; O -2.39 -2.16 -0.57; O 0.69 -0.84 -3.21", "H's_wavenumbers_cm⁻¹": [1237, 972, 698], "formation_energy_eV": {"r²SCAN": 2.66, "HSE06": 2.52, "DD-PBE0": 2.8, "HISS": 3.1, "HSE06, relaxed": 2.54}, "of_which_the_images'_correction_in_r²SCAN_eV": 0.07, "a_lower_form_one_hop_away": {"hop": "from H on metal to a hydroxyl", "barrier_in_r²SCAN_eV": 1.41, "formation_energy_eV": {"r²SCAN": 2.44, "HSE06": 2.15, "DD-PBE0": 2.44, "HISS": 2.89, "HSE06, relaxed": 2.21}}, "to_add_for_a_free_energy_eV": {"for its O, against 0.2 bar of O₂": {"100 °C": -0.4}, "for its H, against 0.05 bar of H₂": {"100 °C": 0.3}, "note": "Those two gases can't be in equilibrium together. In H₂, water sets a far lower potential for O, which wasn't calculated."}}, {"charge": "0", "starting_structures": "5, of which 5 gave electrons to the conduction band", "no_form": "r²SCAN found none here, and the hybrids weren't tried."}, {"charge": "−1", "starting_structures": "106, of which 77 gave electrons to the conduction band and 4 trapped their charge elsewhere in the film", "hydrogen_is": "H on metal", "hydrogen": [{"nearest_O_Å": 2.559, "its_metals": "In at 2.03 Å (4 O), In at 2.03 Å (6 O), In at 2.07 Å (6 O)", "Bader_charge_e": -0.51}], "trapped_electrons": {"of_the_highest_filled_level": "In with 5 O has 20% (and gains 0.60 e), In with 4 O has 13% (and gains 0.36 e)", "closest_of_those_metals": "In–In at 2.89 Å, against 3.58 in the perfect film"}, "from_the_chosen_site_Å": 0.45, "film's_change": {"furthest_move": "O by 1.76 Å", "move_over_0.5_Å": "2 O and 2 In", "bonds_broken": "2 In–O", "bonds_made": "2 In–O"}, "atoms_within_3.5_Å_xyz": "H 0.00 0.00 0.00; In -1.50 -1.03 0.89; In 1.56 -0.52 -1.19; In -0.87 1.81 -0.54; O 0.32 -2.39 -0.85; O 0.84 1.56 -1.90; O -2.17 0.89 1.15; O 1.32 2.34 0.59; O -1.94 0.49 -1.94; O -0.10 -1.87 2.12; O 2.77 -0.68 0.59; O 0.35 0.68 2.92; In -1.10 -1.61 -2.36; In 2.28 0.99 1.87; O -2.33 -2.13 -0.61; O 0.77 -0.84 -3.16", "H's_wavenumbers_cm⁻¹": [1208, 1061, 705], "trapped_electrons'_Kohn–Sham_level_eV": {"r²SCAN": 0.2, "HSE06": -0.19, "DD-PBE0": -0.77, "HISS": -0.58, "HSE06, relaxed": -0.38}, "formation_energy_eV": {"r²SCAN": 4.86, "HSE06": 4.51, "DD-PBE0": 4.24, "HISS": 4.62, "HSE06, relaxed": 4.47}, "of_which_the_images'_correction_in_r²SCAN_eV": 0.06, "to_add_for_a_free_energy_eV": {"for its O, against 0.2 bar of O₂": {"100 °C": -0.4}, "for its H, against 0.05 bar of H₂": {"100 °C": 0.3}, "note": "Those two gases can't be in equilibrium together. In H₂, water sets a far lower potential for O, which wasn't calculated."}}], "level_(+1/−1)_from_the_conduction_edge_eV": {"r²SCAN": 1.1, "HSE06": 1.0, "DD-PBE0": 0.72, "HISS": 0.76, "HSE06, relaxed": 0.96}, "that_level_with_the_lower_forms_one_hop_away_eV": {"r²SCAN": 1.21, "HSE06": 1.18, "DD-PBE0": 0.9, "HISS": 0.86, "HSE06, relaxed": 1.13}, "stable_charge_at_the_conduction_edge,_before_any_hop": {"r²SCAN": "+1", "HSE06": "+1", "DD-PBE0": "+1", "HISS": "+1", "HSE06, relaxed": "+1"}, "those_methods_agree_on_it": true, "formation_energy_of_this_site's_vacancy_with_no_H,_before_any_settling_elsewhere,_by_charge_eV": {"+2": {"r²SCAN": 2.0, "HSE06": 1.97, "DD-PBE0": 2.53, "HISS": 2.96, "HSE06, relaxed": 2.08}, "0": {"r²SCAN": 3.38, "HSE06": 3.11, "DD-PBE0": 3.14, "HISS": 3.68, "HSE06, relaxed": 3.08}}, "energy_of_filling_it_from_H₂,_for_each_H,_with_electrons_at_the_conduction_edge_eV": {"from charge 0 to +1": {"r²SCAN": -0.73, "HSE06": -0.6, "DD-PBE0": -0.34, "HISS": -0.58, "HSE06, relaxed": -0.54}, "from charge +2 to +1": {"r²SCAN": 0.65, "HSE06": 0.55, "DD-PBE0": 0.27, "HISS": 0.14, "HSE06, relaxed": 0.46}}, "notes": ["At charge −1, in r²SCAN and HSE06, the highest filled level lies over the conduction edge or within 0.3 eV of it, so in a larger cell the band may take its electrons.", "At charge −1, a start whose charge was trapped further off, and so doesn't count as this defect's, lay 0.3 eV lower in the search.", "At charge −1, the film doesn't go back once the defect is undone, but in r²SCAN stays 0.46 eV over where it began."], "note_on_the_runs": "A run of rough relaxations has up to four, with the time of all and the steps of the longest.", "run_times": ["rough r²SCAN relaxations of a search, in our DFT code, 65 runs (156 atoms): 80 to 2,296 s each on 4 vCPUs (AMD EPYC, AMD EPYC 9755, Intel Xeon).", "relaxations with a learned potential, and not DFT, 2 runs (156 atoms): 9 to 11 s each on one shared H100.", "r²SCAN relaxation and single point, in our DFT code, 5 runs (156 atoms): 262 to 805 s each on 8 vCPUs (AMD EPYC, AMD EPYC 9755, Intel Xeon).", "single points in HSE06, DD-PBE0, HISS, with the search for lower states, in our DFT code, 4 runs (156 atoms): 48 to 74 s each on one H100.", "HSE06 relaxation and single point, in our DFT code, 4 runs (156 atoms): 24 to 29 s each on one H100.", "r²SCAN force constants by finite differences, in our DFT code, 3 runs (156 atoms): 152 to 795 s each on 8 vCPUs (AMD EPYC, Intel Xeon).", "the molecule O₂ in each method, in our DFT code (2 atoms): 331 s on 8 vCPUs (AMD EPYC 9755).", "the molecule H₂ in each method, in our DFT code (2 atoms): 312 s on 8 vCPUs (Intel Xeon).", "single points in r²SCAN, HSE06, DD-PBE0, HISS, with the search for lower states, in our DFT code (156 atoms): 179 s on one H100.", "single points in HSE06, with the search for lower states, in our DFT code (156 atoms): 39 s on one H100."]}